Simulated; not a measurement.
{"series": "As in place of Te at the dislocations of ZnTe", "what_changes": "the dislocation", "about": "These values are gathered from the members' own records, and the series may have further members that aren't given here. A pair of members is compared in the methods that have both. The methods disagree on it if two put it in opposite orders, each by more than any stated margin, and it's otherwise too close to tell if one is within that margin. Signs are counted likewise. A percentage is null where the mean size is within the margin. Agreement between methods doesn't show that they're right.", "quantities": [{"quantity": "the binding energy at the best place found, with the Fermi level at mid-gap unless a note says otherwise, in eV (positive for attraction)", "methods_and_checks": ["Plane-wave PAW DFT, on periodic arrays of dislocations 1 to 4 nm apart. r²SCAN relaxed the structures, and the other methods are single points. This kind of calculation missed its small check against measurements. In Si, r²SCAN binds neutral O 44% and neutral B 90% more strongly than measured, and neutral Au 53% more weakly, though measurements average over sites. A weaker check of sites, mostly against images of nitride alloys, passed with 9 of 10: in eight cases in GaN, AlN and diamond (four from one experiment) r²SCAN puts the solute on the observed side of the core, as its size alone would, and in GaN it picks the dislocation that gathers more Al, but not the one that gathers more Mg. Binding energies in other hosts, and the charge levels, are unchecked."], "members": [{"member": "30° Shockley partial (Te core)", "note": "Its charge is +1 at the core and −1 in the perfect crystal. Its record lists doubts.", "r²SCAN": -0.1, "HSE06": 0.15, "dielectric-dependent r²SCAN hybrid": -0.05}, {"member": "30° Shockley partial (Zn core)", "note": "Its charge is −1 at the core and −1 in the perfect crystal. Its record lists doubts."}, {"member": "perfect screw dislocation (glide set)", "note": "Its charge is −1 at the core and −1 in the perfect crystal.", "r²SCAN": 0.19, "HSE06": 0.2, "dielectric-dependent r²SCAN hybrid": 0.2}]}]}